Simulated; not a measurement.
{"material": "Cu(001) on N-ended Ta₂N(0001) (ε-Fe₂N structure)", "family": "metal films on conducting carbides and nitrides", "design": {"metal": "Cu(001)", "substrate": "Ta2N(0001):N"}, "interface": "Cu(001) on N-ended Ta₂N(0001) (ε-Fe₂N structure)", "metal_structure": "fcc", "model": "A clean film on a clean face, at 0 K. It is strained to a common cell with at least six of its atoms to a layer, and never to a smaller one or a multiple of that, even where the two lattices match, so it usually meets the face at many different sites. The work of adhesion is the work to part them, or twice the metal's surface energy if that is less. The contact angle follows from it by the Young–Dupré equation.", "method": "r²SCAN+rVV10 with PAW at 450 eV, in the DFT code. The learned potential PET-MAD searched for the face's reconstruction and the film's placing, and DFT relaxed the lowest that it found, with the ceramic's lower half held and the film's outer layers rigid. There is no dipole correction. Each material's crystal and surface energy, and an insulator's band edges, were calculated once beforehand, and aren't among this design's timed runs.", "check_against_measurements": {"summary": "The work of adhesion was compared with published wetting, mostly read at second hand (Samsonov 1980, Xiao 1996, Nicholas 1998, Frage 2002, and others). Nearly all is of liquid drops, whose works were divided by 0.78, the median ratio of the liquids' measured tensions to the calculated surface energies. Only six pairs on these crystals were scored, too few for a verdict. Changes between Ag, Cu, Co and Ni on TiN were 0.89 J/m² off, against 1.68 for predicting none. The one change of substrate was 2.7 J/m² off, against a single doubtful angle for Co on ZrN, so the least change is supported only for a change of metal. On TiN and TiC, Ag, Cu, Co and Sn came out 0.5 to 1.2 J/m² too high. Pairs that reacted in the laboratory or were disputed were left out, though some are allowed here, such as Co on TiC. The angle was not scored, and the height is unchecked. Those six are all on the rock salt structure. Two that were found later, Cu on Mo₂C and Ag on Ti₂SnC, were missed by 0.1 and 0.2 J/m². The second was calculated to wet fully, so its value is just twice silver's surface energy. The other structures are unchecked, as are films of Sb, Bi and compounds.", "properties": {"work of adhesion": {"bar": "missed, with an error in a change of 1.30 J/m² where at most 0.45 was allowed, on 4 independent changes where 8 were needed", "least_change_taken_as_resolved": "1.5 J/m²"}}}, "warnings": ["This face's ending names its highest atoms, or an ionic crystal's highest cation, which needn't make up its whole outer plane."], "work_of_adhesion_J_per_m2": 2.1, "work_to_part_J_per_m2": 2.1, "work_to_part_before_sides_relax_J_per_m2": 2.45, "work_to_part_by_PET_MAD_J_per_m2": 1.87, "given_back_as_sides_relax_J_per_m2": {"film": 0.12, "ceramic": 0.24}, "contact_angle_degrees": 88, "metal_surface_energy_J_per_m2": 2.02, "ceramic_surface_energy_mean_of_both_faces_J_per_m2": 3.24, "first_layer_above_highest_ceramic_atom_angstrom": 1.57, "first_layer_to_nearest_ceramic_atom": {"Cu–Ta": {"least_angstrom": 2.76, "mean_angstrom": 2.91, "film_atoms": 15, "film_atoms_near_the_least": 13, "near_means_within_angstrom": 0.35}, "Cu–N": {"least_angstrom": 1.86, "mean_angstrom": 2.25, "film_atoms": 15, "film_atoms_near_the_least": 11, "near_means_within_angstrom": 0.35}}, "in_the_top_angstrom_of_a_cell_of_the_bare_face": "2 N and 3 Ta", "area_angstrom2": 96.5, "film_principal_strains": [0.0271, -0.0117], "angle_as_laid_between_film_shortest_in_plane_bond_and_face_shortest_repeat_degrees": 13.9, "k_mesh": [3, 3, 1], "crystals": ["Ta₂N is indexed in P-31m, with a = 5.279 Å, c = 4.921 Å, as DFT relaxed it. It started from the Materials Project's entry mp-1079438, which PET-MAD relaxed first."], "structure_relaxed_by_PET_MAD": {"cell_angstrom": [[10.558, 0.0, 0.0], [-5.279, 9.143, 0.0], [0.0, 0.0, 26.371]], "elements": ["Ta", "Ta", "Ta", "Ta", "Ta", "Ta", "Ta", "Ta", "Ta", "Ta", "Ta", "Ta", "N", "N", "N", "N", "Ta", "Ta", "Ta", "Ta", "Ta", "Ta", "Ta", "Ta", "Ta", "Ta", "Ta", "Ta", "N", "N", "N", "N", "N", "N", "N", "N", "Ta", "Ta", "Ta", "Ta", "Ta", "Ta", "Ta", "Ta", "Ta", "Ta", "Ta", "Ta", "N", "N", "N", "N", "Ta", "Ta", "Ta", "Ta", "Ta", "Ta", "Ta", "Ta", "Ta", "Ta", "Ta", "Ta", "N", "N", "N", "N", "N", "N", "N", "N", "Cu", "Cu", "Cu", "Cu", "Cu", "Cu", "Cu", "Cu", "Cu", "Cu", "Cu", "Cu", "Cu", "Cu", "Cu", "Cu", "Cu", "Cu", "Cu", "Cu", "Cu", "Cu", "Cu", "Cu", "Cu", "Cu", "Cu", "Cu", "Cu", "Cu", "Cu", "Cu", "Cu", "Cu", "Cu", "Cu", "Cu", "Cu", "Cu", "Cu", "Cu", "Cu", "Cu", "Cu", "Cu", "Cu", "Cu", "Cu", "Cu", "Cu", "Cu", "Cu", "Cu", "Cu", "Cu", "Cu", "Cu", "Cu", "Cu", "Cu"], "positions_angstrom": [[1.722, 2.978, 5.5], [-0.917, 7.549, 5.5], [7.001, 2.978, 5.5], [4.362, 7.549, 5.5], [4.36, 1.595, 5.501], [1.721, 6.167, 5.501], [-0.918, 1.595, 5.501], [-3.558, 6.167, 5.501], [-3.436, 9.143, 5.504], [-0.796, 4.571, 5.504], [1.843, 9.143, 5.504], [4.483, 4.571, 5.504], [5.28, 0.0, 6.625], [2.64, 4.572, 6.625], [0.001, 0.0, 6.625], [-2.639, 4.572, 6.625], [0.874, 1.514, 7.87], [-1.766, 6.085, 7.87], [6.152, 1.514, 7.87], [3.513, 6.085, 7.87], [3.513, 3.058, 7.87], [0.874, 7.63, 7.87], [8.792, 3.058, 7.87], [6.152, 7.63, 7.87], [3.531, 0.0, 7.868], [0.892, 4.572, 7.868], [8.81, 0.0, 7.868], [6.171, 4.572, 7.868], [2.639, 1.524, 9.115], [-0.0, 6.096, 9.115], [7.918, 1.524, 9.115], [5.279, 6.096, 9.115], [0.0, 3.048, 9.115], [-2.64, 7.62, 9.115], [5.279, 3.048, 9.115], [2.64, 7.62, 9.115], [1.754, 3.037, 10.384], [-0.884, 7.609, 10.379], [7.034, 3.046, 10.383], [4.396, 7.604, 10.366], [4.395, 1.532, 10.38], [1.756, 6.094, 10.383], [-0.883, 1.535, 10.366], [-3.524, 6.104, 10.386], [1.774, -0.001, 10.373], [-0.87, 4.573, 10.385], [7.046, -0.001, 10.373], [4.409, 4.569, 10.384], [5.284, -0.0, 11.564], [2.633, 4.558, 11.578], [0.006, -0.001, 11.548], [-2.644, 4.584, 11.579], [0.889, 1.516, 12.79], [-1.763, 6.106, 12.821], [6.161, 1.534, 12.807], [3.524, 6.091, 12.797], [3.516, 3.034, 12.818], [0.88, 7.605, 12.806], [-1.756, 3.044, 12.796], [-4.391, 7.622, 12.791], [3.525, -0.002, 12.805], [0.863, 4.546, 12.837], [8.778, -0.005, 12.743], [6.144, 4.592, 12.838], [2.625, 1.506, 13.904], [0.002, 6.101, 13.853], [7.942, 1.497, 13.762], [5.273, 6.136, 13.883], [-0.006, 2.997, 13.883], [-2.655, 7.632, 13.901], [5.279, 3.032, 13.852], [2.661, 7.632, 13.761], [7.869, 1.717, 15.615], [11.414, 1.93, 15.531], [9.63, 3.638, 15.534], [7.819, 5.242, 15.359], [6.138, 7.204, 15.528], [9.855, -0.004, 15.399], [14.785, 1.864, 15.395], [13.099, 3.89, 15.357], [11.36, 5.579, 15.56], [9.504, 7.268, 15.393], [13.021, -0.006, 15.46], [6.078, 3.554, 15.56], [14.909, 5.494, 15.534], [13.149, 7.42, 15.615], [16.465, -0.006, 15.371], [7.854, -0.004, 17.323], [11.392, -0.004, 17.3], [9.646, 1.807, 17.312], [7.852, 3.608, 17.29], [6.12, 5.432, 17.304], [4.368, 7.33, 17.311], [14.831, -0.004, 17.241], [13.13, 1.843, 17.294], [11.4, 3.704, 17.305], [9.56, 5.48, 17.281], [7.85, 7.293, 17.295], [16.588, 1.77, 17.287], [14.839, 3.654, 17.282], [13.133, 5.528, 17.289], [11.31, 7.366, 17.287], [7.846, 1.827, 19.091], [11.365, 1.827, 19.091], [9.605, 3.656, 19.091], [7.846, 5.484, 19.091], [6.086, 7.313, 19.091], [9.605, -0.002, 19.091], [14.884, 1.827, 19.091], [13.125, 3.656, 19.091], [11.365, 5.484, 19.091], [9.605, 7.313, 19.091], [13.125, -0.002, 19.091], [6.086, 3.656, 19.091], [14.884, 5.484, 19.091], [13.125, 7.313, 19.091], [16.644, -0.002, 19.091], [7.846, -0.002, 20.871], [11.365, -0.002, 20.871], [9.605, 1.827, 20.871], [7.846, 3.656, 20.871], [6.086, 5.484, 20.871], [4.326, 7.313, 20.871], [14.884, -0.002, 20.871], [13.125, 1.827, 20.871], [11.365, 3.656, 20.871], [9.605, 5.484, 20.871], [7.846, 7.313, 20.871], [16.644, 1.827, 20.871], [14.884, 3.656, 20.871], [13.125, 5.484, 20.871], [11.365, 7.313, 20.871]]}, "structure_relaxed_by_DFT": {"cell_angstrom": [[10.558, 0.0, 0.0], [-5.279, 9.143, 0.0], [0.0, 0.0, 26.371]], "elements": ["Ta", "Ta", "Ta", "Ta", "Ta", "Ta", "Ta", "Ta", "Ta", "Ta", "Ta", "Ta", "N", "N", "N", "N", "Ta", "Ta", "Ta", "Ta", "Ta", "Ta", "Ta", "Ta", "Ta", "Ta", "Ta", "Ta", "N", "N", "N", "N", "N", "N", "N", "N", "Ta", "Ta", "Ta", "Ta", "Ta", "Ta", "Ta", "Ta", "Ta", "Ta", "Ta", "Ta", "N", "N", "N", "N", "Ta", "Ta", "Ta", "Ta", "Ta", "Ta", "Ta", "Ta", "Ta", "Ta", "Ta", "Ta", "N", "N", "N", "N", "N", "N", "N", "N", "Cu", "Cu", "Cu", "Cu", "Cu", "Cu", "Cu", "Cu", "Cu", "Cu", "Cu", "Cu", "Cu", "Cu", "Cu", "Cu", "Cu", "Cu", "Cu", "Cu", "Cu", "Cu", "Cu", "Cu", "Cu", "Cu", "Cu", "Cu", "Cu", "Cu", "Cu", "Cu", "Cu", "Cu", "Cu", "Cu", "Cu", "Cu", "Cu", "Cu", "Cu", "Cu", "Cu", "Cu", "Cu", "Cu", "Cu", "Cu", "Cu", "Cu", "Cu", "Cu", "Cu", "Cu", "Cu", "Cu", "Cu", "Cu", "Cu", "Cu"], "positions_angstrom": [[1.722, 2.978, 5.5], [-0.917, 7.549, 5.5], [7.001, 2.978, 5.5], [4.362, 7.549, 5.5], [4.36, 1.595, 5.501], [1.721, 6.167, 5.501], [-0.918, 1.595, 5.501], [-3.558, 6.167, 5.501], [-3.436, 9.143, 5.504], [-0.796, 4.571, 5.504], [1.843, 9.143, 5.504], [4.483, 4.571, 5.504], [5.28, 0.0, 6.625], [2.64, 4.572, 6.625], [0.001, 0.0, 6.625], [-2.639, 4.572, 6.625], [0.874, 1.514, 7.87], [-1.766, 6.085, 7.87], [6.152, 1.514, 7.87], [3.513, 6.085, 7.87], [3.513, 3.058, 7.87], [0.874, 7.63, 7.87], [8.792, 3.058, 7.87], [6.152, 7.63, 7.87], [3.531, 0.0, 7.868], [0.892, 4.572, 7.868], [8.81, 0.0, 7.868], [6.171, 4.572, 7.868], [2.639, 1.524, 9.115], [-0.0, 6.096, 9.115], [7.918, 1.524, 9.115], [5.279, 6.096, 9.115], [0.0, 3.048, 9.115], [-2.64, 7.62, 9.115], [5.279, 3.048, 9.115], [2.64, 7.62, 9.115], [1.758, 3.04, 10.374], [-0.883, 7.613, 10.37], [7.032, 3.046, 10.376], [4.4, 7.607, 10.359], [4.395, 1.529, 10.372], [1.754, 6.096, 10.376], [-0.878, 1.535, 10.359], [-3.521, 6.101, 10.372], [1.777, -0.0, 10.363], [-0.868, 4.575, 10.374], [7.042, -0.0, 10.365], [4.41, 4.567, 10.375], [5.285, -0.002, 11.548], [2.636, 4.561, 11.559], [0.011, -0.0, 11.523], [-2.644, 4.579, 11.557], [0.897, 1.518, 12.789], [-1.75, 6.114, 12.799], [6.169, 1.544, 12.792], [3.539, 6.108, 12.777], [3.527, 3.023, 12.803], [0.89, 7.595, 12.793], [-1.741, 3.034, 12.777], [-4.384, 7.623, 12.785], [3.534, -0.006, 12.805], [0.87, 4.545, 12.826], [8.77, -0.001, 12.723], [6.147, 4.594, 12.824], [2.646, 1.5, 13.864], [0.005, 6.086, 13.825], [7.944, 1.508, 13.741], [5.271, 6.155, 13.863], [-0.011, 2.984, 13.866], [-2.637, 7.627, 13.869], [5.286, 3.054, 13.826], [2.664, 7.634, 13.741], [7.86, 1.738, 15.59], [11.384, 1.955, 15.508], [9.611, 3.662, 15.494], [7.795, 5.247, 15.325], [6.1, 7.197, 15.512], [9.844, 0.003, 15.363], [14.746, 1.853, 15.316], [13.074, 3.902, 15.326], [11.331, 5.586, 15.541], [9.479, 7.299, 15.328], [12.91, 0.009, 15.348], [6.053, 3.557, 15.541], [14.894, 5.481, 15.494], [13.14, 7.404, 15.59], [16.457, 0.003, 15.312], [7.84, -0.0, 17.254], [11.376, -0.0, 17.24], [9.627, 1.815, 17.26], [7.838, 3.615, 17.238], [6.095, 5.43, 17.246], [4.348, 7.328, 17.26], [14.782, 0.0, 17.139], [13.108, 1.846, 17.225], [11.373, 3.713, 17.246], [9.532, 5.499, 17.218], [7.829, 7.298, 17.225], [16.555, 1.764, 17.217], [14.811, 3.643, 17.217], [13.117, 5.528, 17.239], [11.278, 7.378, 17.218], [7.824, 1.827, 19.004], [11.344, 1.827, 19.004], [9.584, 3.656, 19.004], [7.824, 5.484, 19.004], [6.065, 7.313, 19.004], [9.584, -0.002, 19.004], [14.863, 1.827, 19.004], [13.103, 3.656, 19.004], [11.344, 5.484, 19.004], [9.584, 7.313, 19.004], [13.103, -0.002, 19.004], [6.065, 3.656, 19.004], [14.863, 5.484, 19.004], [13.103, 7.313, 19.004], [16.623, -0.002, 19.004], [7.824, -0.002, 20.784], [11.344, -0.002, 20.784], [9.584, 1.827, 20.784], [7.824, 3.656, 20.784], [6.065, 5.484, 20.784], [4.305, 7.313, 20.784], [14.863, -0.002, 20.784], [13.103, 1.827, 20.784], [11.344, 3.656, 20.784], [9.584, 5.484, 20.784], [7.824, 7.313, 20.784], [16.623, 1.827, 20.784], [14.863, 3.656, 20.784], [13.103, 5.484, 20.784], [11.344, 7.313, 20.784]]}, "run_times": ["search of a film's placings with PET-MAD (132 atoms): 86 s on 16 vCPUs (Intel Xeon).", "r²SCAN+rVV10 relaxation of a slab, 5 runs (60 to 132 atoms): 60 to 557 s each on 16 vCPUs (AMD EPYC, Intel Xeon)."]}